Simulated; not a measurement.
{"formula": "CsSrVO4", "space_group": "P2_1/m", "property": "effective masses", "method": {"name": "r²SCAN without spin–orbit coupling or phonons, as the bare bands' conductivity masses, averaged over each edge's carriers at 300 K", "program": "The DFT code and BoltzTraP2 26.3.1"}, "notes": ["A carrier's mass is the harmonic mean over directions.", "The distance to the next band is the least at one k-point, among the states within 0.1 eV of the edge.", "Coordinates of k are in the reciprocal axes of the conventional cell.", "The remaining notes are on the crystal's structure and ground state.", "In a chromate or an alkali metal's vanadate, the gap in r²SCAN can be too wide, as four were by 15 to 23% in our tests."], "caution": "Some of these results are doubtful; see the notes after them.", "structure": {"cell": {"a": 6.13, "b": 5.992, "c": 7.959, "beta": 106.5}, "sites": [["Cs", "2e", 0.2117, 0.25, 0.4321], ["Sr", "2e", 0.2768, 0.25, 0.948], ["V", "2e", 0.7374, 0.25, 0.8391], ["O", "2e", 0.9061, 0.25, 0.7006], ["O", "2e", 0.9155, 0.25, 0.0461], ["O", "4f", 0.4405, 0.5231, 0.1859]], "relaxed_in": "r²SCAN", "starting_structure": "a calculated one from the Alexandria database"}, "values": {"electron_mass_mₑ": 4.4, "electron_masses_by_direction_mₑ": {"along b": 3.7, "at 3° from [10−1]": 4.0, "at 13° from [101]": 6.0}, "electron_density_of_states_mass_mₑ": 4.1, "effective_density_of_conduction_states_at_300_K_per_cm3": 2.1e+20, "conduction_bottom_at": "Γ", "distance_to_the_next_conduction_band_eV": 0.02, "hole_mass_mₑ": 16, "hole_masses_by_direction_mₑ": {"along b": 12, "at 3° from the normal to the bc plane": 15, "at 3° from c": 34}, "hole_density_of_states_mass_mₑ": 18, "effective_density_of_valence_states_at_300_K_per_cm3": 1.9e+21, "valence_top_at": "zone-boundary point k = (0, 0, 0.5)", "distance_to_the_next_valence_band_eV": 0.0}, "ground_state": {"method": "r²SCAN", "program": "dft", "energy_above_hull_meV_per_atom": 22, "magnetic_order": "none"}, "notes_on_the_results": {"on_the_method": {"known_error": "We have no test on bands as narrow as its electrons' and holes', whose masses depend strongly on the functional, and whose real carriers often hop as small polarons."}}, "run_times": {"this_property": ["r²SCAN single point with band energies, 5 runs (14 atoms, 36 k-points): from 12 s (bands at 63 k-points) to 22 s (bands at 320 k-points) on 16 vCPUs (Intel Xeon), summing to 87 s.", "BoltzTraP2, band interpolation and Boltzmann transport (14 atoms, 10 bands, 385 irreducible k-points): 10 s on 4 vCPUs (AMD EPYC).", "Together these used 24 vCPU-minutes."]}}